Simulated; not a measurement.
{"formula": "Pd2Zn", "space_group": "Pnma", "property": "electron–phonon coupling and superconductivity", "method": {"name": "Harmonic phonons and their coupling to the electrons by linear response in r²SCAN, without spin–orbit coupling, and then the isotropic Eliashberg equations, with an assumed μ* of 0.13, the conventional value (arXiv:cond-mat/9604124), which we take at the phonons' root mean square energy", "program": "dft", "known_error": "In our tests on 39 superconductors it gave 0.3 to 5.5 times the measured transition temperature, and typically 1.3 times, on 20 its λ was typically 1.5 times the value inferred from experiment, and a few metals that hardly superconduct, or don't, got transitions of up to 12 K."}, "notes": ["The mesh of phonons stands for a supercell 11 Å wide. The electrons' smearing of 0.4 eV, with which the phonons were calculated, can hide a weak charge-density wave. For the sums over the Fermi surface, the phonons and their coupling were interpolated onto a much denser mesh.", "A transition temperature of zero means that none was found down to 0.1 K."], "caution": "The crystal's structure or ground state is in some doubt; see the notes after the results.", "structure": {"cell": {"a": 5.349, "b": 4.151, "c": 7.742}, "sites": [["Pd", "4c", 0.0403, 0.25, 0.2233], ["Pd", "4c", 0.1717, 0.25, 0.5692], ["Zn", "4c", 0.1849, 0.25, 0.9006]], "relaxed_in": "r²SCAN", "starting_structure": "a calculated one from the Materials Project"}, "values": {"electron_phonon_coupling_lambda": 0.12, "lambda_by_the_element_that_moves": {"Pd": 0.08, "Zn": 0.03}, "three_lowest_branches_share_of_lambda_percent": 20, "most_strongly_coupled_share_of_the_zone_that_gives_half_of_lambda_percent": 40, "superconducting_temperature_K": 0.0, "superconducting_temperature_at_other_mu_star_K": {"0.10": 0, "0.16": 0}, "superconducting_temperature_anisotropic_K": 0.0, "sommerfeld_coefficient_with_phonon_enhancement_mJ_per_K2_per_mol_of_formula_units": 1.8, "states_of_both_spins_at_fermi_level_per_eV_per_atom": 0.23, "plasma_energy_eV": 4.6, "root_mean_square_fermi_speed_1e6_m_per_s": 0.72, "coupling_weighted_logarithmic_mean_phonon_energy_meV": 13, "coupling_weighted_root_mean_square_phonon_energy_meV": 16, "lambda_times_mean_square_phonon_energy_meV2": 29, "phonon_energy_below_which_half_of_lambda_lies_meV": 13, "highest_phonon_energy_meV": 29}, "ground_state": {"method": "r²SCAN", "program": "dft", "energy_above_hull_meV_per_atom": 0, "magnetic_order": "none"}, "notes_on_the_results": {"notes": ["With an eighth of the points on the mesh for the Fermi surface, λ comes out 4% higher. The full mesh's density of states is within 3% of the converged one. The phonons' own mesh wasn't refined. At q = (0, 0, 0.5), q = (0, 0.5, 0.5), q = (0.5, 0, 0.5) and q = (0.5, 0.5, 0.5) in the reciprocal axes of the cell that is given, where a distortion would double the primitive cell, the phonons are merely interpolated, so an instability there could be missed.", "The remaining notes are on the crystal's structure and ground state.", "Learned potentials relaxed some other structures of this formula and put them higher, and DFT didn't calculate them, so one may still be lower."]}, "run_times": {"this_property": ["r²SCAN single point, 2 runs (12 atoms): 7 s (48 k-points) and 32 s (504 k-points) on 4 vCPUs (Intel Xeon).", "r²SCAN relaxation (12 atoms, 224 k-points, 4 steps): 12 s on 16 vCPUs (Intel Xeon).", "r²SCAN DFPT electron–phonon coupling with its ground state, Boltzmann resistivity and Eliashberg equations (12 atoms, 216 k-points, 8-point q-mesh, 4,096-point fine k- and q-mesh): 78 min on 60 vCPUs (Intel Xeon).", "Together these used 79 vCPU-hours."]}}